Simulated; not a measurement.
{"material": "amorphous Nb₀.₈Si₀.₂O₁.₇₅N₀.₄₄ on 4H-SiC", "family": "amorphous insulators on GaN and silicon carbide", "design": {"channel": "4H-SiC", "host": "Nb", "guest": "Si", "share": 0.2, "nitrogen": 0.2}, "what": "one periodic stack of amorphous Nb₀.₈Si₀.₂O₁.₇₅N₀.₄₄ and 4H-SiC(0001), with two interfaces", "formula": "Nb24C120H24N16O60Si126", "method": "Quenched from the melt with the learned potential PET-MAD, and partly relaxed in r²SCAN with the channel's inner planes held. The barriers use this stack's line-up, HSE06 edges for the channel, and dielectric-dependent PBE0 edges for the vibrating glass. The channel is two mirrored halves, whose backs are capped with hydrogen and face each other across a gap.", "check_against_measurements": {"summary": "Barriers for holes were compared with 18 photoemission values from three groups, mostly of simple oxides on GaN. A change of insulator within one group's values was 0.63 eV off, against 1.03 eV for predicting no change, but among the metal oxides alone it was hardly better than predicting no change. Barriers for electrons failed the same check (1.6 eV off, no better than no change), and oxynitrides, the interface's own dipole and the other properties are unchecked.", "properties": {"barrier for holes": {"bar": "missed, with an error in a change of 0.63 eV, where 0.5 was allowed and predicting no change gives 1.03", "least_change_taken_as_resolved": "0.65 eV"}}, "failed": {"barrier for electrons": "an error in a change of 1.63 eV, against a bar of 0.50 and 1.60 for predicting no change"}}, "known_limit": "Against 12 measured cases on GaN and SiC, ten of this method's conduction edges were within about 0.8 eV, as often high as low. MgO's was about 3 eV too low, and that of an oxide of Al and Ti 1.5 eV too high. So a change in the barrier for electrons between insulators was no better than predicting none.", "caveats": ["By our own rule, a cell is partly crystallised if its cations' strongest Bragg peak is over half a perfect crystal's. Glassy ones have 0.15 to 0.4 of it, and some lie between.", "The hybrid's gaps of these glasses can miss those of real films by about 2 eV either way. Silica's is 9.9 eV against a measured 8.9 (Afanas'ev and Stesmans, 2000), and MgO's barriers on GaN are 2.3 eV for holes and 0.1 for electrons, against a measured 1.2 and 2.8 (Supardan and colleagues, 2019)."], "quench_ps": 13.8, "partly_crystallised": false, "strongest_bragg_peak_of_the_cations": 0.255, "barriers_ev": {"electrons": -0.065, "holes": 0.95}, "r2scan_gap_at_one_k_point_ev": 2.034, "largest_force_left_ev_angstrom": 0.083, "structure_from_learned_potential": {"lattice_angstrom": [[9.228, 5.328, 0.0], [-9.228, 5.328, 0.0], [0.0, 0.0, 45.429]], "sites_fractional": [["Si", 0.0036, 0.5046, 0.603], ["Si", 0.1721, 0.8376, 0.6034], ["Si", 0.9996, 0.0018, 0.6038], ["Si", 0.1651, 0.3359, 0.6032], ["Si", 0.3347, 0.6703, 0.6054], ["Si", 0.3336, 0.1697, 0.6032], ["Si", 0.5064, 0.5092, 0.607], ["Si", 0.6636, 0.8363, 0.6007], ["Si", 0.4984, 0.0039, 0.6026], ["Si", 0.6707, 0.3349, 0.6031], ["Si", 0.8352, 0.6681, 0.6018], ["Si", 0.8302, 0.1661, 0.6023], ["C", 0.1697, 0.67, 0.5895], ["C", 0.3335, 0.0046, 0.5887], ["C", 0.1654, 0.1687, 0.5896], ["C", 0.3363, 0.5025, 0.5917], ["C", 0.4971, 0.8351, 0.5889], ["C", 0.5034, 0.3396, 0.5918], ["C", 0.6676, 0.6694, 0.5895], ["C", 0.8345, 0.002, 0.5891], ["C", 0.6673, 0.1687, 0.5883], ["C", 0.8351, 0.5014, 0.5893], ["C", 0.0026, 0.8367, 0.5904], ["C", 0.9987, 0.3341, 0.5898], ["Si", 0.1677, 0.6675, 0.548], ["Si", 0.3333, 0.0007, 0.5476], ["Si", 0.1661, 0.1667, 0.5479], ["Si", 0.3344, 0.5006, 0.5488], ["Si", 0.4985, 0.8332, 0.5477], ["Si", 0.5006, 0.3349, 0.5487], ["Si", 0.6659, 0.6662, 0.5477], ["Si", 0.8339, 0.0006, 0.5474], ["Si", 0.6666, 0.167, 0.5474], ["Si", 0.8336, 0.4999, 0.5477], ["Si", 0.0009, 0.8343, 0.5481], ["Si", 0.9996, 0.3334, 0.5478], ["C", 0.1667, 0.5, 0.5341], ["C", 0.3333, 0.8333, 0.5341], ["C", 0.1667, 1.0, 0.5341], ["C", 0.3333, 0.3333, 0.5341], ["C", 0.5, 0.6667, 0.5341], ["C", 0.5, 0.1667, 0.5341], ["C", 0.6667, 0.5, 0.5341], ["C", 0.8333, 0.8333, 0.5341], ["C", 0.6667, 1.0, 0.5341], ["C", 0.8333, 0.3333, 0.5341], ["C", 0.0, 0.6667, 0.5341], ["C", 0.0, 0.1667, 0.5341], ["Si", 0.1667, 0.5, 0.4924], ["Si", 0.3333, 0.8333, 0.4924], ["Si", 0.1667, 1.0, 0.4924], ["Si", 0.3333, 0.3333, 0.4924], ["Si", 0.5, 0.6667, 0.4924], ["Si", 0.5, 0.1667, 0.4924], ["Si", 0.6667, 0.5, 0.4924], ["Si", 0.8333, 0.8333, 0.4924], ["Si", 0.6667, 1.0, 0.4924], ["Si", 0.8333, 0.3333, 0.4924], ["Si", 0.0, 0.6667, 0.4924], ["Si", 0.0, 0.1667, 0.4924], ["C", 0.1667, 0.6667, 0.4785], ["C", 0.3333, 0.0, 0.4785], ["C", 0.1667, 0.1667, 0.4785], ["C", 0.3333, 0.5, 0.4785], ["C", 0.5, 0.8333, 0.4785], ["C", 0.5, 0.3333, 0.4785], ["C", 0.6667, 0.6667, 0.4785], ["C", 0.8333, 0.0, 0.4785], ["C", 0.6667, 0.1667, 0.4785], ["C", 0.8333, 0.5, 0.4785], ["C", 0.0, 0.8333, 0.4785], ["C", 0.0, 0.3333, 0.4785], ["Si", 0.1667, 0.6667, 0.437], ["Si", 0.3333, 0.0, 0.437], ["Si", 0.1667, 0.1667, 0.437], ["Si", 0.3333, 0.5, 0.437], ["Si", 0.5, 0.8333, 0.437], ["Si", 0.5, 0.3333, 0.437], ["Si", 0.6667, 0.6667, 0.437], ["Si", 0.8333, 0.0, 0.437], ["Si", 0.6667, 0.1667, 0.437], ["Si", 0.8333, 0.5, 0.437], ["Si", 0.0, 0.8333, 0.437], ["Si", 0.0, 0.3333, 0.437], ["C", 1.0, 0.5, 0.4232], ["C", 0.1667, 0.8333, 0.4232], ["C", 0.0, 0.0, 0.4232], ["C", 0.1667, 0.3333, 0.4232], ["C", 0.3333, 0.6667, 0.4232], ["C", 0.3333, 0.1667, 0.4232], ["C", 0.5, 0.5, 0.4232], ["C", 0.6667, 0.8333, 0.4232], ["C", 0.5, 1.0, 0.4232], ["C", 0.6667, 0.3333, 0.4232], ["C", 0.8333, 0.6667, 0.4232], ["C", 0.8333, 0.1667, 0.4232], ["Si", 1.0, 0.5, 0.3815], ["Si", 0.1667, 0.8333, 0.3815], ["Si", 0.0, 0.0, 0.3815], ["Si", 0.1667, 0.3333, 0.3815], ["Si", 0.3333, 0.6667, 0.3815], ["Si", 0.3333, 0.1667, 0.3815], ["Si", 0.5, 0.5, 0.3815], ["Si", 0.6667, 0.8333, 0.3815], ["Si", 0.5, 1.0, 0.3815], ["Si", 0.6667, 0.3333, 0.3815], ["Si", 0.8333, 0.6667, 0.3815], ["Si", 0.8333, 0.1667, 0.3815], ["C", 0.1667, 0.6667, 0.3677], ["C", 0.3333, 0.0, 0.3677], ["C", 0.1667, 0.1667, 0.3677], ["C", 0.3333, 0.5, 0.3677], ["C", 0.5, 0.8333, 0.3677], ["C", 0.5, 0.3333, 0.3677], ["C", 0.6667, 0.6667, 0.3677], ["C", 0.8333, 0.0, 0.3677], ["C", 0.6667, 0.1667, 0.3677], ["C", 0.8333, 0.5, 0.3677], ["C", 0.0, 0.8333, 0.3677], ["C", 0.0, 0.3333, 0.3677], ["H", 0.1667, 0.6667, 0.3441], ["H", 0.3333, 0.0, 0.3441], ["H", 0.1667, 0.1667, 0.3441], ["H", 0.3333, 0.5, 0.3441], ["H", 0.5, 0.8333, 0.3441], ["H", 0.5, 0.3333, 0.3441], ["H", 0.6667, 0.6667, 0.3441], ["H", 0.8333, 0.0, 0.3441], ["H", 0.6667, 0.1667, 0.3441], ["H", 0.8333, 0.5, 0.3441], ["H", 0.0, 0.8333, 0.3441], ["H", 0.0, 0.3333, 0.3441], ["Si", 0.001, 0.5037, 0.0003], ["Si", 0.1638, 0.833, 0.0002], ["Si", 0.0014, 0.0033, 0.0], ["Si", 0.1666, 0.3361, 0.0011], ["Si", 0.3304, 0.6668, 0.999], ["Si", 0.3303, 0.1672, 0.9998], ["Si", 0.4999, 0.502, 0.0012], ["Si", 0.6667, 0.8369, 0.9995], ["Si", 0.4988, 0.0066, 0.9991], ["Si", 0.6672, 0.3346, 0.9997], ["Si", 0.8346, 0.67, 0.0002], ["Si", 0.8335, 0.1735, 0.9998], ["C", 0.1665, 0.6685, 0.014], ["C", 0.3305, 0.0007, 0.0136], ["C", 0.1667, 0.1696, 0.0141], ["C", 0.3338, 0.5027, 0.0141], ["C", 0.4985, 0.8363, 0.0119], ["C", 0.4992, 0.3336, 0.0132], ["C", 0.6673, 0.67, 0.014], ["C", 0.8333, 0.004, 0.0126], ["C", 0.666, 0.1687, 0.0142], ["C", 0.8332, 0.5018, 0.0136], ["C", 0.9996, 0.8358, 0.0142], ["C", 0.0004, 0.3371, 0.0142], ["Si", 0.1667, 0.6669, 0.0554], ["Si", 0.3328, 0.0, 0.0552], ["Si", 0.1668, 0.167, 0.0555], ["Si", 0.3334, 0.5007, 0.0556], ["Si", 0.4996, 0.8339, 0.0546], ["Si", 0.4998, 0.3331, 0.0552], ["Si", 0.667, 0.6675, 0.0555], ["Si", 0.8332, 0.0007, 0.0549], ["Si", 0.6665, 0.1669, 0.0554], ["Si", 0.8333, 0.5002, 0.0553], ["Si", 0.9999, 0.8337, 0.0555], ["Si", 0.9999, 0.334, 0.0556], ["C", 0.1667, 0.5, 0.0692], ["C", 0.3333, 0.8333, 0.0692], ["C", 0.1667, 1.0, 0.0692], ["C", 0.3333, 0.3333, 0.0692], ["C", 0.5, 0.6667, 0.0692], ["C", 0.5, 0.1667, 0.0692], ["C", 0.6667, 0.5, 0.0692], ["C", 0.8333, 0.8333, 0.0692], ["C", 0.6667, 1.0, 0.0692], ["C", 0.8333, 0.3333, 0.0692], ["C", 0.0, 0.6667, 0.0692], ["C", 0.0, 0.1667, 0.0692], ["Si", 0.1667, 0.5, 0.1108], ["Si", 0.3333, 0.8333, 0.1108], ["Si", 0.1667, 1.0, 0.1108], ["Si", 0.3333, 0.3333, 0.1108], ["Si", 0.5, 0.6667, 0.1108], ["Si", 0.5, 0.1667, 0.1108], ["Si", 0.6667, 0.5, 0.1108], ["Si", 0.8333, 0.8333, 0.1108], ["Si", 0.6667, 1.0, 0.1108], ["Si", 0.8333, 0.3333, 0.1108], ["Si", 0.0, 0.6667, 0.1108], ["Si", 0.0, 0.1667, 0.1108], ["C", 0.1667, 0.6667, 0.1247], ["C", 0.3333, 0.0, 0.1247], ["C", 0.1667, 0.1667, 0.1247], ["C", 0.3333, 0.5, 0.1247], ["C", 0.5, 0.8333, 0.1247], ["C", 0.5, 0.3333, 0.1247], ["C", 0.6667, 0.6667, 0.1247], ["C", 0.8333, 0.0, 0.1247], ["C", 0.6667, 0.1667, 0.1247], ["C", 0.8333, 0.5, 0.1247], ["C", 0.0, 0.8333, 0.1247], ["C", 0.0, 0.3333, 0.1247], ["Si", 0.1667, 0.6667, 0.1663], ["Si", 0.3333, 0.0, 0.1663], ["Si", 0.1667, 0.1667, 0.1663], ["Si", 0.3333, 0.5, 0.1663], ["Si", 0.5, 0.8333, 0.1663], ["Si", 0.5, 0.3333, 0.1663], ["Si", 0.6667, 0.6667, 0.1663], ["Si", 0.8333, 0.0, 0.1663], ["Si", 0.6667, 0.1667, 0.1663], ["Si", 0.8333, 0.5, 0.1663], ["Si", 0.0, 0.8333, 0.1663], ["Si", 0.0, 0.3333, 0.1663], ["C", 1.0, 0.5, 0.18], ["C", 0.1667, 0.8333, 0.18], ["C", 0.0, 0.0, 0.18], ["C", 0.1667, 0.3333, 0.18], ["C", 0.3333, 0.6667, 0.18], ["C", 0.3333, 0.1667, 0.18], ["C", 0.5, 0.5, 0.18], ["C", 0.6667, 0.8333, 0.18], ["C", 0.5, 1.0, 0.18], ["C", 0.6667, 0.3333, 0.18], ["C", 0.8333, 0.6667, 0.18], ["C", 0.8333, 0.1667, 0.18], ["Si", 1.0, 0.5, 0.2217], ["Si", 0.1667, 0.8333, 0.2217], ["Si", 0.0, 0.0, 0.2217], ["Si", 0.1667, 0.3333, 0.2217], ["Si", 0.3333, 0.6667, 0.2217], ["Si", 0.3333, 0.1667, 0.2217], ["Si", 0.5, 0.5, 0.2217], ["Si", 0.6667, 0.8333, 0.2217], ["Si", 0.5, 1.0, 0.2217], ["Si", 0.6667, 0.3333, 0.2217], ["Si", 0.8333, 0.6667, 0.2217], ["Si", 0.8333, 0.1667, 0.2217], ["C", 0.1667, 0.6667, 0.2356], ["C", 0.3333, 0.0, 0.2356], ["C", 0.1667, 0.1667, 0.2356], ["C", 0.3333, 0.5, 0.2356], ["C", 0.5, 0.8333, 0.2356], ["C", 0.5, 0.3333, 0.2356], ["C", 0.6667, 0.6667, 0.2356], ["C", 0.8333, 0.0, 0.2356], ["C", 0.6667, 0.1667, 0.2356], ["C", 0.8333, 0.5, 0.2356], ["C", 0.0, 0.8333, 0.2356], ["C", 0.0, 0.3333, 0.2356], ["H", 0.1667, 0.6667, 0.2591], ["H", 0.3333, 0.0, 0.2591], ["H", 0.1667, 0.1667, 0.2591], ["H", 0.3333, 0.5, 0.2591], ["H", 0.5, 0.8333, 0.2591], ["H", 0.5, 0.3333, 0.2591], ["H", 0.6667, 0.6667, 0.2591], ["H", 0.8333, 0.0, 0.2591], ["H", 0.6667, 0.1667, 0.2591], ["H", 0.8333, 0.5, 0.2591], ["H", 0.0, 0.8333, 0.2591], ["H", 0.0, 0.3333, 0.2591], ["O", 0.5035, 0.3375, 0.9168], ["Nb", 0.0088, 0.6879, 0.9335], ["O", 0.1791, 0.3835, 0.828], ["Nb", 0.9626, 0.9201, 0.8285], ["N", 0.1958, 0.6924, 0.6907], ["O", 0.51, 0.5133, 0.9648], ["O", 0.9677, 0.4027, 0.6958], ["Nb", 0.4761, 0.6655, 0.6776], ["N", 0.4352, 0.7661, 0.7865], ["O", 0.3006, 0.489, 0.6855], ["Si", 0.6563, 0.1623, 0.6525], ["N", 0.6986, 0.4637, 0.823], ["O", 0.4875, 0.676, 0.7224], ["N", 0.4407, 0.4928, 0.8053], ["N", 0.316, 0.4776, 0.9106], ["O", 0.6824, 0.3202, 0.6396], ["O", 0.465, 0.5912, 0.8602], ["Nb", 0.1635, 0.7477, 0.8638], ["N", 0.3344, 0.6734, 0.6434], ["Nb", 0.1474, 0.5277, 0.6706], ["Nb", 0.8124, 0.9543, 0.6647], ["Nb", 0.6528, 0.7594, 0.8645], ["O", 0.6605, 0.845, 0.6367], ["N", 0.252, 0.6836, 0.8324], ["O", 0.5329, 0.54, 0.644], ["Si", 0.2024, 0.0121, 0.7807], ["N", 0.7522, 0.7409, 0.8326], ["Si", 0.0105, 0.4343, 0.7664], ["Nb", 0.637, 0.5699, 0.7982], ["O", 0.663, 0.192, 0.9143], ["Nb", 0.1502, 0.0402, 0.9323], ["Nb", 0.6694, 0.6653, 0.9446], ["O", 0.151, 0.3299, 0.64], ["O", 0.5869, 0.4522, 0.7004], ["O", 0.1793, 0.494, 0.773], ["Nb", 0.4912, 0.1658, 0.934], ["Nb", 0.7828, 0.1644, 0.7216], ["N", 0.7194, 0.7593, 0.6842], ["O", 0.3388, 0.9267, 0.8558], ["O", 0.8374, 0.2, 0.9643], ["O", 0.0182, 0.0126, 0.9645], ["N", 0.502, 0.0218, 0.6397], ["O", 0.3978, 0.315, 0.8598], ["O", 0.2745, 0.1812, 0.7917], ["O", 0.7843, 0.9631, 0.8747], ["O", 0.6693, 0.3285, 0.9636], ["Nb", 0.3336, 0.8632, 0.6684], ["O", 0.0169, 0.5094, 0.6385], ["N", 0.9908, 0.0116, 0.6439], ["O", 0.3237, 0.036, 0.9154], ["O", 0.7879, 0.2479, 0.8554], ["O", 0.1203, 0.1073, 0.8427], ["Nb", 0.832, 0.3276, 0.9342], ["O", 0.4958, 0.0317, 0.9638], ["O", 0.0522, 0.8291, 0.8528], ["N", 0.6611, 0.0056, 0.7422], ["O", 0.4613, 0.2216, 0.7333], ["O", 0.8005, 0.1458, 0.6395], ["O", 0.6004, 0.0659, 0.815], ["O", 0.3253, 0.1622, 0.9634], ["Nb", 0.8396, 0.4196, 0.8328], ["O", 0.5067, 0.8527, 0.6831], ["Si", 0.9095, 0.4918, 0.7151], ["O", 0.0146, 0.846, 0.9152], ["O", 0.2254, 0.1715, 0.7017], ["O", 0.6703, 0.1629, 0.6873], ["O", 0.1696, 0.3466, 0.965], ["Si", 0.3104, 0.1002, 0.719], ["O", 0.8685, 0.0492, 0.8182], ["O", 0.931, 0.277, 0.7505], ["O", 0.6904, 0.7508, 0.7726], ["O", 0.2067, 0.0038, 0.7452], ["O", 0.8767, 0.0839, 0.6962], ["Nb", 0.7396, 0.059, 0.8426], ["O", 0.0053, 0.3648, 0.9165], ["N", 0.8353, 0.6725, 0.9619], ["O", 0.3106, 0.6464, 0.9632], ["O", 0.6669, 0.8256, 0.9629], ["O", 0.9278, 0.4183, 0.797], ["O", 0.3062, 0.9536, 0.7942], ["O", 0.9815, 0.5592, 0.8557], ["Nb", 0.3023, 0.5727, 0.8062], ["O", 0.6326, 0.4778, 0.7601], ["N", 0.0306, 0.9099, 0.7932], ["O", 0.5591, 0.8626, 0.8461], ["Nb", 0.1801, 0.1871, 0.6621], ["O", 0.832, 0.6577, 0.6376], ["O", 0.8792, 0.6021, 0.6962], ["Nb", 0.7252, 0.5948, 0.6732], ["Nb", 0.4581, 0.4563, 0.8911], ["O", 0.1429, 0.163, 0.9096], ["O", 0.1527, 0.6844, 0.9062], ["Nb", 0.1907, 0.4848, 0.9362], ["O", 0.3369, 0.0031, 0.6951], ["O", 0.0035, 0.5097, 0.9636], ["O", 0.9995, 0.553, 0.7453], ["O", 0.1933, 0.8479, 0.639], ["O", 0.8578, 0.5096, 0.9186], ["O", 0.1457, 0.8194, 0.9641], ["N", 0.648, 0.6455, 0.9029], ["Nb", 0.2728, 0.2774, 0.8275], ["Nb", 0.5688, 0.8024, 0.7545], ["N", 0.3123, 0.1747, 0.6409], ["Si", 0.6011, 0.3805, 0.7314], ["Nb", 0.4124, 0.8968, 0.8183], ["O", 0.7462, 0.3592, 0.727]]}, "structure_after_r2scan": {"lattice_angstrom": [[9.228, 5.328, 0.0], [-9.228, 5.328, 0.0], [0.0, 0.0, 45.429]], "sites_fractional": [["Si", 0.0031, 0.5013, 0.6028], ["Si", 0.1717, 0.8332, 0.6036], ["Si", 0.0018, 0.001, 0.6045], ["Si", 0.1623, 0.3315, 0.6023], ["Si", 0.3349, 0.6642, 0.6047], ["Si", 0.3335, 0.1696, 0.6039], ["Si", 0.5067, 0.5058, 0.6067], ["Si", 0.6659, 0.8343, 0.6008], ["Si", 0.4976, 0.9989, 0.6028], ["Si", 0.6699, 0.3295, 0.6036], ["Si", 0.8351, 0.6644, 0.6021], ["Si", 0.8303, 0.163, 0.6023], ["C", 0.1697, 0.6667, 0.5893], ["C", 0.3329, 0.0025, 0.5894], ["C", 0.1658, 0.1663, 0.5893], ["C", 0.3358, 0.4978, 0.591], ["C", 0.4979, 0.8317, 0.589], ["C", 0.5045, 0.3368, 0.5918], ["C", 0.6683, 0.6671, 0.5894], ["C", 0.836, 0.0002, 0.5891], ["C", 0.6662, 0.1647, 0.5884], ["C", 0.8341, 0.4976, 0.5894], ["C", 0.0029, 0.8339, 0.5909], ["C", 0.9968, 0.3316, 0.589], ["Si", 0.1677, 0.6668, 0.548], ["Si", 0.3331, 0.0005, 0.548], ["Si", 0.1661, 0.166, 0.5479], ["Si", 0.3345, 0.4998, 0.5486], ["Si", 0.4988, 0.8327, 0.5478], ["Si", 0.5008, 0.3344, 0.5488], ["Si", 0.6661, 0.6658, 0.5479], ["Si", 0.8344, 0.0005, 0.5476], ["Si", 0.6665, 0.1663, 0.5475], ["Si", 0.8333, 0.499, 0.5478], ["Si", 0.0009, 0.834, 0.5483], ["Si", 0.9989, 0.3328, 0.5476], ["C", 0.1667, 0.5, 0.5341], ["C", 0.3333, 0.8333, 0.5341], ["C", 0.1667, 1.0, 0.5341], ["C", 0.3333, 0.3333, 0.5341], ["C", 0.5, 0.6667, 0.5341], ["C", 0.5, 0.1667, 0.5341], ["C", 0.6667, 0.5, 0.5341], ["C", 0.8333, 0.8333, 0.5341], ["C", 0.6667, 1.0, 0.5341], ["C", 0.8333, 0.3333, 0.5341], ["C", 0.0, 0.6667, 0.5341], ["C", 0.0, 0.1667, 0.5341], ["Si", 0.1667, 0.5, 0.4924], ["Si", 0.3333, 0.8333, 0.4924], ["Si", 0.1667, 1.0, 0.4924], ["Si", 0.3333, 0.3333, 0.4924], ["Si", 0.5, 0.6667, 0.4924], ["Si", 0.5, 0.1667, 0.4924], ["Si", 0.6667, 0.5, 0.4924], ["Si", 0.8333, 0.8333, 0.4924], ["Si", 0.6667, 1.0, 0.4924], ["Si", 0.8333, 0.3333, 0.4924], ["Si", 0.0, 0.6667, 0.4924], ["Si", 0.0, 0.1667, 0.4924], ["C", 0.1667, 0.6667, 0.4785], ["C", 0.3333, 0.0, 0.4785], ["C", 0.1667, 0.1667, 0.4785], ["C", 0.3333, 0.5, 0.4785], ["C", 0.5, 0.8333, 0.4785], ["C", 0.5, 0.3333, 0.4785], ["C", 0.6667, 0.6667, 0.4785], ["C", 0.8333, 0.0, 0.4785], ["C", 0.6667, 0.1667, 0.4785], ["C", 0.8333, 0.5, 0.4785], ["C", 0.0, 0.8333, 0.4785], ["C", 0.0, 0.3333, 0.4785], ["Si", 0.1667, 0.6667, 0.437], ["Si", 0.3333, 0.0, 0.437], ["Si", 0.1667, 0.1667, 0.437], ["Si", 0.3333, 0.5, 0.437], ["Si", 0.5, 0.8333, 0.437], ["Si", 0.5, 0.3333, 0.437], ["Si", 0.6667, 0.6667, 0.437], ["Si", 0.8333, 0.0, 0.437], ["Si", 0.6667, 0.1667, 0.437], ["Si", 0.8333, 0.5, 0.437], ["Si", 0.0, 0.8333, 0.437], ["Si", 0.0, 0.3333, 0.437], ["C", 1.0, 0.5, 0.4232], ["C", 0.1667, 0.8333, 0.4232], ["C", 0.0, 0.0, 0.4232], ["C", 0.1667, 0.3333, 0.4232], ["C", 0.3333, 0.6667, 0.4232], ["C", 0.3333, 0.1667, 0.4232], ["C", 0.5, 0.5, 0.4232], ["C", 0.6667, 0.8333, 0.4232], ["C", 0.5, 1.0, 0.4232], ["C", 0.6667, 0.3333, 0.4232], ["C", 0.8333, 0.6667, 0.4232], ["C", 0.8333, 0.1667, 0.4232], ["Si", 1.0, 0.5, 0.3815], ["Si", 0.1667, 0.8333, 0.3815], ["Si", 0.0, 0.0, 0.3815], ["Si", 0.1667, 0.3333, 0.3815], ["Si", 0.3333, 0.6667, 0.3815], ["Si", 0.3333, 0.1667, 0.3815], ["Si", 0.5, 0.5, 0.3815], ["Si", 0.6667, 0.8333, 0.3815], ["Si", 0.5, 1.0, 0.3815], ["Si", 0.6667, 0.3333, 0.3815], ["Si", 0.8333, 0.6667, 0.3815], ["Si", 0.8333, 0.1667, 0.3815], ["C", 0.1667, 0.6667, 0.3677], ["C", 0.3333, 0.0, 0.3677], ["C", 0.1667, 0.1667, 0.3677], ["C", 0.3333, 0.5, 0.3677], ["C", 0.5, 0.8333, 0.3677], ["C", 0.5, 0.3333, 0.3677], ["C", 0.6667, 0.6667, 0.3677], ["C", 0.8333, 0.0, 0.3677], ["C", 0.6667, 0.1667, 0.3677], ["C", 0.8333, 0.5, 0.3677], ["C", 0.0, 0.8333, 0.3677], ["C", 0.0, 0.3333, 0.3677], ["H", 0.1667, 0.6667, 0.3441], ["H", 0.3333, 0.0, 0.3441], ["H", 0.1667, 0.1667, 0.3441], ["H", 0.3333, 0.5, 0.3441], ["H", 0.5, 0.8333, 0.3441], ["H", 0.5, 0.3333, 0.3441], ["H", 0.6667, 0.6667, 0.3441], ["H", 0.8333, 0.0, 0.3441], ["H", 0.6667, 0.1667, 0.3441], ["H", 0.8333, 0.5, 0.3441], ["H", 0.0, 0.8333, 0.3441], ["H", 0.0, 0.3333, 0.3441], ["Si", 0.9995, 0.5006, 0.0006], ["Si", 0.1628, 0.8303, 0.0002], ["Si", 0.0011, 0.0012, 0.9997], ["Si", 0.1655, 0.3353, 0.0004], ["Si", 0.3297, 0.6646, 0.9989], ["Si", 0.3298, 0.1644, 0.9998], ["Si", 0.4982, 0.4989, 0.0013], ["Si", 0.6657, 0.8339, 0.9992], ["Si", 0.4984, 0.0032, 0.9995], ["Si", 0.6661, 0.3314, 0.9999], ["Si", 0.8341, 0.6674, 0.0003], ["Si", 0.8326, 0.1702, 0.0001], ["C", 0.1658, 0.6663, 0.0139], ["C", 0.3298, 0.9982, 0.0136], ["C", 0.1662, 0.1684, 0.0136], ["C", 0.333, 0.5008, 0.014], ["C", 0.4982, 0.8338, 0.0119], ["C", 0.4984, 0.3313, 0.0132], ["C", 0.6663, 0.6674, 0.0139], ["C", 0.8327, 0.0011, 0.0124], ["C", 0.6653, 0.1662, 0.0144], ["C", 0.8322, 0.4994, 0.0136], ["C", 0.999, 0.834, 0.0141], ["C", 0.9995, 0.3346, 0.0142], ["Si", 0.1666, 0.6665, 0.0554], ["Si", 0.3324, 0.9994, 0.0552], ["Si", 0.1667, 0.167, 0.0552], ["Si", 0.3331, 0.5002, 0.0554], ["Si", 0.4995, 0.8333, 0.0546], ["Si", 0.4996, 0.3325, 0.0552], ["Si", 0.6669, 0.6671, 0.0554], ["Si", 0.833, 0.0001, 0.0548], ["Si", 0.6664, 0.1665, 0.0554], ["Si", 0.8331, 0.4997, 0.0553], ["Si", 0.9998, 0.8334, 0.0554], ["Si", 0.9998, 0.3336, 0.0555], ["C", 0.1667, 0.5, 0.0692], ["C", 0.3333, 0.8333, 0.0692], ["C", 0.1667, 1.0, 0.0692], ["C", 0.3333, 0.3333, 0.0692], ["C", 0.5, 0.6667, 0.0692], ["C", 0.5, 0.1667, 0.0692], ["C", 0.6667, 0.5, 0.0692], ["C", 0.8333, 0.8333, 0.0692], ["C", 0.6667, 1.0, 0.0692], ["C", 0.8333, 0.3333, 0.0692], ["C", 0.0, 0.6667, 0.0692], ["C", 0.0, 0.1667, 0.0692], ["Si", 0.1667, 0.5, 0.1108], ["Si", 0.3333, 0.8333, 0.1108], ["Si", 0.1667, 1.0, 0.1108], ["Si", 0.3333, 0.3333, 0.1108], ["Si", 0.5, 0.6667, 0.1108], ["Si", 0.5, 0.1667, 0.1108], ["Si", 0.6667, 0.5, 0.1108], ["Si", 0.8333, 0.8333, 0.1108], ["Si", 0.6667, 1.0, 0.1108], ["Si", 0.8333, 0.3333, 0.1108], ["Si", 0.0, 0.6667, 0.1108], ["Si", 0.0, 0.1667, 0.1108], ["C", 0.1667, 0.6667, 0.1247], ["C", 0.3333, 0.0, 0.1247], ["C", 0.1667, 0.1667, 0.1247], ["C", 0.3333, 0.5, 0.1247], ["C", 0.5, 0.8333, 0.1247], ["C", 0.5, 0.3333, 0.1247], ["C", 0.6667, 0.6667, 0.1247], ["C", 0.8333, 0.0, 0.1247], ["C", 0.6667, 0.1667, 0.1247], ["C", 0.8333, 0.5, 0.1247], ["C", 0.0, 0.8333, 0.1247], ["C", 0.0, 0.3333, 0.1247], ["Si", 0.1667, 0.6667, 0.1663], ["Si", 0.3333, 0.0, 0.1663], ["Si", 0.1667, 0.1667, 0.1663], ["Si", 0.3333, 0.5, 0.1663], ["Si", 0.5, 0.8333, 0.1663], ["Si", 0.5, 0.3333, 0.1663], ["Si", 0.6667, 0.6667, 0.1663], ["Si", 0.8333, 0.0, 0.1663], ["Si", 0.6667, 0.1667, 0.1663], ["Si", 0.8333, 0.5, 0.1663], ["Si", 0.0, 0.8333, 0.1663], ["Si", 0.0, 0.3333, 0.1663], ["C", 1.0, 0.5, 0.18], ["C", 0.1667, 0.8333, 0.18], ["C", 0.0, 0.0, 0.18], ["C", 0.1667, 0.3333, 0.18], ["C", 0.3333, 0.6667, 0.18], ["C", 0.3333, 0.1667, 0.18], ["C", 0.5, 0.5, 0.18], ["C", 0.6667, 0.8333, 0.18], ["C", 0.5, 1.0, 0.18], ["C", 0.6667, 0.3333, 0.18], ["C", 0.8333, 0.6667, 0.18], ["C", 0.8333, 0.1667, 0.18], ["Si", 1.0, 0.5, 0.2217], ["Si", 0.1667, 0.8333, 0.2217], ["Si", 0.0, 0.0, 0.2217], ["Si", 0.1667, 0.3333, 0.2217], ["Si", 0.3333, 0.6667, 0.2217], ["Si", 0.3333, 0.1667, 0.2217], ["Si", 0.5, 0.5, 0.2217], ["Si", 0.6667, 0.8333, 0.2217], ["Si", 0.5, 1.0, 0.2217], ["Si", 0.6667, 0.3333, 0.2217], ["Si", 0.8333, 0.6667, 0.2217], ["Si", 0.8333, 0.1667, 0.2217], ["C", 0.1667, 0.6667, 0.2356], ["C", 0.3333, 0.0, 0.2356], ["C", 0.1667, 0.1667, 0.2356], ["C", 0.3333, 0.5, 0.2356], ["C", 0.5, 0.8333, 0.2356], ["C", 0.5, 0.3333, 0.2356], ["C", 0.6667, 0.6667, 0.2356], ["C", 0.8333, 0.0, 0.2356], ["C", 0.6667, 0.1667, 0.2356], ["C", 0.8333, 0.5, 0.2356], ["C", 0.0, 0.8333, 0.2356], ["C", 0.0, 0.3333, 0.2356], ["H", 0.1667, 0.6667, 0.2591], ["H", 0.3333, 0.0, 0.2591], ["H", 0.1667, 0.1667, 0.2591], ["H", 0.3333, 0.5, 0.2591], ["H", 0.5, 0.8333, 0.2591], ["H", 0.5, 0.3333, 0.2591], ["H", 0.6667, 0.6667, 0.2591], ["H", 0.8333, 0.0, 0.2591], ["H", 0.6667, 0.1667, 0.2591], ["H", 0.8333, 0.5, 0.2591], ["H", 0.0, 0.8333, 0.2591], ["H", 0.0, 0.3333, 0.2591], ["O", 0.4997, 0.3261, 0.9179], ["Nb", 0.0017, 0.678, 0.9342], ["O", 0.1691, 0.3416, 0.8261], ["Nb", 0.9606, 0.8781, 0.8279], ["N", 0.2081, 0.6675, 0.6909], ["O", 0.5071, 0.5068, 0.9649], ["O", 0.9671, 0.3824, 0.6942], ["Nb", 0.4725, 0.6451, 0.6776], ["N", 0.4353, 0.7278, 0.7869], ["O", 0.288, 0.4415, 0.6813], ["Si", 0.6562, 0.1502, 0.653], ["N", 0.6925, 0.4159, 0.8211], ["O", 0.4749, 0.6389, 0.7203], ["N", 0.436, 0.452, 0.8064], ["N", 0.3136, 0.4755, 0.9108], ["O", 0.679, 0.308, 0.6402], ["O", 0.4658, 0.5634, 0.8596], ["Nb", 0.1624, 0.7092, 0.8644], ["N", 0.3335, 0.6586, 0.6426], ["Nb", 0.1437, 0.5041, 0.6687], ["Nb", 0.8206, 0.9428, 0.6646], ["Nb", 0.6561, 0.7271, 0.8636], ["O", 0.6681, 0.8423, 0.6368], ["N", 0.2484, 0.6415, 0.8331], ["O", 0.5329, 0.5333, 0.6437], ["Si", 0.2063, 0.9754, 0.7811], ["N", 0.7483, 0.6986, 0.8309], ["Si", 0.0155, 0.4078, 0.7655], ["Nb", 0.6337, 0.5293, 0.7987], ["O", 0.6632, 0.1854, 0.9145], ["Nb", 0.1515, 0.0305, 0.9327], ["Nb", 0.6654, 0.6572, 0.9448], ["O", 0.1358, 0.3212, 0.6382], ["O", 0.5889, 0.4312, 0.6993], ["O", 0.1834, 0.4606, 0.7714], ["Nb", 0.4904, 0.156, 0.9346], ["Nb", 0.7764, 0.135, 0.7221], ["N", 0.7214, 0.7434, 0.6845], ["O", 0.3366, 0.8865, 0.8558], ["O", 0.8351, 0.1921, 0.9645], ["O", 0.018, 0.0082, 0.964], ["N", 0.5015, 0.0091, 0.6401], ["O", 0.3818, 0.2859, 0.8619], ["O", 0.2792, 0.1422, 0.7931], ["O", 0.8009, 0.9299, 0.8701], ["O", 0.6674, 0.3222, 0.9637], ["Nb", 0.3332, 0.8423, 0.6676], ["O", 0.0157, 0.5055, 0.6384], ["N", 0.9991, 0.015, 0.6441], ["O", 0.3245, 0.024, 0.9158], ["O", 0.7973, 0.2109, 0.8521], ["O", 0.1108, 0.0668, 0.842], ["Nb", 0.831, 0.3199, 0.9348], ["O", 0.4958, 0.0235, 0.964], ["O", 0.051, 0.7897, 0.8532], ["N", 0.6592, 0.9686, 0.7416], ["O", 0.462, 0.1956, 0.7316], ["O", 0.8013, 0.1409, 0.6393], ["O", 0.599, 0.0258, 0.8127], ["O", 0.3256, 0.1555, 0.9633], ["Nb", 0.844, 0.3858, 0.8321], ["O", 0.5091, 0.8321, 0.6826], ["Si", 0.9099, 0.4684, 0.7148], ["O", 0.0165, 0.8362, 0.9145], ["O", 0.2215, 0.1466, 0.7026], ["O", 0.6679, 0.14, 0.6877], ["O", 0.1661, 0.3498, 0.9645], ["Si", 0.3069, 0.074, 0.7188], ["O", 0.8634, 0.0053, 0.813], ["O", 0.9272, 0.2494, 0.75], ["O", 0.6856, 0.7141, 0.7705], ["O", 0.2103, 0.9747, 0.7455], ["O", 0.8786, 0.0671, 0.6969], ["Nb", 0.7452, 0.0221, 0.8387], ["O", 0.0007, 0.3539, 0.9168], ["N", 0.8339, 0.666, 0.962], ["O", 0.3114, 0.6464, 0.9631], ["O", 0.6654, 0.8199, 0.9626], ["O", 0.939, 0.3987, 0.7966], ["O", 0.3061, 0.9107, 0.7938], ["O", 0.9762, 0.5221, 0.857], ["Nb", 0.3, 0.5339, 0.806], ["O", 0.6253, 0.4466, 0.7592], ["N", 0.0347, 0.8697, 0.7935], ["O", 0.5623, 0.8323, 0.8463], ["Nb", 0.1972, 0.2102, 0.6649], ["O", 0.8331, 0.6507, 0.6378], ["O", 0.8828, 0.5836, 0.6968], ["Nb", 0.7309, 0.5808, 0.6736], ["Nb", 0.4446, 0.4341, 0.892], ["O", 0.1523, 0.1581, 0.9101], ["O", 0.1506, 0.6584, 0.9083], ["Nb", 0.1885, 0.4904, 0.9355], ["O", 0.3325, 0.9769, 0.6949], ["O", 0.9987, 0.504, 0.9637], ["O", 0.0047, 0.5267, 0.7445], ["O", 0.1942, 0.8365, 0.6393], ["O", 0.8534, 0.5014, 0.9186], ["O", 0.143, 0.8146, 0.964], ["N", 0.6437, 0.6277, 0.9033], ["Nb", 0.2663, 0.2394, 0.8279], ["Nb", 0.564, 0.7645, 0.7538], ["N", 0.3158, 0.1871, 0.6415], ["Si", 0.5998, 0.3556, 0.73], ["Nb", 0.4133, 0.8579, 0.8185], ["O", 0.747, 0.3373, 0.7266]]}, "definitions": "The barrier for holes is the channel's valence edge less the insulator's, and that for electrons is the insulator's conduction edge less the channel's. By our own rule, the glass's valence edge passes over one filled level for every 20 anions, which in oxides usually puts it 0.2 to 0.7 eV under the highest, and with nitrogen can put it further. Its conduction edge passes over up to as many empty levels that are spread over fewer than ten atoms.", "run_times": ["r²SCAN and HSE06 on the channel's crystal (8 atoms): 8 s on 16 vCPUs (Intel Xeon).", "melt, quench and vibrations of the glass with PET-MAD, 6 runs (108 atoms): 2,073 to 2,268 s each on 4 vCPUs (AMD EPYC).", "r²SCAN relaxation of the glass in the DFT code, 6 runs (108 atoms): 486 to 886 s each on 16 vCPUs (AMD EPYC, Intel Xeon).", "levels of the glass in the DFT code, once with HSE06 and twice with dielectric-dependent PBE0, 6 runs (108 atoms): 306 to 888 s each on 16 vCPUs (AMD EPYC, Intel Xeon).", "melt and quench of the insulator on the channel with PET-MAD, 10 runs (274 atoms): 1,132 to 3,051 s each on 16 vCPUs (AMD EPYC).", "r²SCAN relaxation of the stack in the DFT code, 10 runs (370 atoms): 213 to 653 s each on 16 vCPUs (AMD EPYC, Intel Xeon)."]}